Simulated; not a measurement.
{"subject": "Segregation of Al in place of Sc to the coincidence interface of Al3Sc(111) with Ti-terminated TiN(111)", "series": ["Guests in place of Sc at the coincidence interface of Al3Sc(111) with Ti-terminated TiN(111), in which the guest changes", "Al in place of Sc at the interfaces of Al3Sc (L12), in which the other material or the faces that meet changes"], "method": "Plane-wave PAW r²SCAN, at a cutoff of 510 eV, with no spin–orbit coupling, zero-point energy or entropy. The periodic cell has 156 sites and one guest for every 0.87 nm² of the interface, 10.0 Å from its images. Its size is fixed, and its second interface, whose atoms are held, is 14.3 Å away across the Al3Sc. The learned potential PET-MAD proposed forms at the interface from 20 starts. r²SCAN relaxed 2 of those forms, mostly the likeliest to be lowest. The perfect crystal, in a cell of 108 sites, was searched likewise. A guest beside a vacancy wasn't tried, and a large one may lie lower there. Nor was it tried on the sites of the TiN or inside that, where it may lie lower. Relaxations ran to 0.015 eV/Å, looser than the program's default, on 4 k-points with a Gaussian smearing of 0.25 eV. Each energy is a single point on 28 k-points, at a smearing of 0.15 eV, with a search for lower electronic states, extrapolated to no smearing. In those the program solves a few k-points and interpolates to the rest, which isn't its default, and the search's trials take a coarser mesh. The other cells' meshes are about as dense. The other methods are such single points on r²SCAN's lowest structures, scaled to their own volume of Al3Sc: PBEsol (480 eV, lengths × 0.9961) and RPBE (480 eV, lengths × 1.0128). Neighbours are an element's atoms up to 1.25 times as far as its nearest. A segregation energy is a form's energy less that of the guest's lowest form in the perfect crystal, so a negative one means that the interface binds it. Whether the guest would dissolve or precipitate isn't tested.", "known_errors": "In our tests on 6 cases at interfaces, twice the area moved the lowest segregation energy by 0.04 eV on average (8% of the mean size, and at most 0.11 eV), and the change in the work of separation by 0.07 eV on average (8% of the mean size, and at most 0.18 eV). Harder searches on other potentials found a form over 0.05 eV lower, in the bulk or at the interface, in none of 20 random cases, and on the faces in 4 of 20. None of those tests had a compound wire or SiO2. ", "lab_check": "Too few measurements could be compared to pass or fail our segregation energies at interfaces. Against the only one, a loosely measured enthalpy at Al's interface with Al₂O₃, r²SCAN bound the guest too weakly, by 57% of the measured size.", "clean_interface": {"method": "r²SCAN", "surface_cells_of_wire_and_partner": [1, 4], "angle_between_their_shortest_lattice_vectors_deg": 0.0, "wire_strain_percent": 0, "partner_principal_strains_percent": [-3.4, -3.4], "wire_thickness_A": 14.3, "partner_thickness_A": 9.7, "wire_atoms_in_a_full_layer": 12, "wire_atoms_added_at_the_interface": 0, "wires_outer_layers": [{"atoms": 12, "spacing_from_the_partners_first_layer_A": 2.33}], "pairs_across_the_interface": {"Al-N": {"shortest_A": 3.82}, "Al-Ti": {"shortest_A": 2.82, "within_3.37_A": {"pairs_per_nm2": 31.1, "mean_A": 2.82}}, "Sc-N": {"shortest_A": 4.02}, "Sc-Ti": {"shortest_A": 3.0, "within_3.96_A": {"pairs_per_nm2": 10.4, "mean_A": 3.0}}}, "work_of_separation_J_m2": 3.97, "work_of_parting_one_layer_within_the_wire_J_m2": 2.72, "found_by": "learned potentials' searches over translations and the number of the wire's formula units, with the lowest forms relaxed in r²SCAN. The orientation and termination were chosen, and the interface was kept sharp."}, "in_the_perfect_crystal": [{"form": "in place of Sc", "r²SCAN": {"site_without_the_guest": {"neighbours": "12 Al at a mean 2.89 Å", "Voronoi_volume_A3": 17.1}, "guest_to_neighbours_A": {"Al": [2.84, 2.84, 2.84, 2.84, 2.84, 2.84, 2.84, 2.84, 2.84, 2.84, 2.84, 2.85]}, "guest_Voronoi_volume_A3": 16.2, "largest_move_of_the_host_A": 0.05, "guest_Bader_charge_e": 0.2, "guest_Hirshfeld_moment_muB": 0.0}, "PBEsol": {"guest_Hirshfeld_moment_muB": 0.0}, "RPBE": {"guest_Hirshfeld_moment_muB": 0.0}}], "at_the_interface": [{"form": "in place of Sc, 1.3 Å from the plane", "such_places_per_nm2": 3.46, "r²SCAN": {"site_without_the_guest": {"neighbours": "9 Al at a mean 2.88 Å and 3 Ti at a mean 3.00 Å", "Voronoi_volume_A3": 17.4}, "guest_to_neighbours_A": {"Ti": [2.78, 2.78, 2.78], "Al": [2.86, 2.86, 2.86, 2.87, 2.87, 2.87, 2.9, 2.9, 2.9], "N": [3.79, 3.79, 3.8]}, "guest_Voronoi_volume_A3": 16.4, "largest_move_of_the_host_A": 0.13, "guest_Bader_charge_e": -0.13, "guest_Hirshfeld_moment_muB": 0.0, "segregation_energy_eV": -1.59}, "PBEsol": {"guest_Hirshfeld_moment_muB": 0.0}, "RPBE": {"guest_Hirshfeld_moment_muB": 0.0}}, {"form": "in place of Sc, 3.6 Å from the plane", "such_places_per_nm2": 3.46, "r²SCAN": {"site_without_the_guest": {"neighbours": "12 Al at a mean 2.92 Å", "Voronoi_volume_A3": 17.6}, "guest_to_neighbours_A": {"Al": [2.85, 2.85, 2.85, 2.85, 2.85, 2.85, 2.86, 2.86, 2.86, 3.0, 3.0, 3.0]}, "guest_Voronoi_volume_A3": 17.0, "largest_move_of_the_host_A": 0.07, "guest_Bader_charge_e": 0.12, "guest_Hirshfeld_moment_muB": 0.0, "segregation_energy_eV": 0.11}}], "lowest_form": {"segregation_energy_eV": {"r²SCAN": -1.59, "PBEsol": -1.5, "RPBE": -1.33}, "agreement": "The methods agree on the sign. In r²SCAN, PBEsol and RPBE the interface binds the guest. They span 0.26 eV, or 16% of the largest."}, "cohesion": {"method": "The cell is parted between its two materials by 13 Å of vacuum, with a dipole correction, and relaxed. The change in the work of separation is the guest's energy on the faces less that in its lowest form at the interface (Rice and Wang's measure), so a positive one strengthens it and a negative one embrittles it. This is ideal brittle parting, with no plasticity, and it matters only as far as the guest gathers there. r²SCAN relaxed 3 of the potential's forms on the faces. The two materials stay joined at the cell's second interface.", "lab_check": "This sort missed its lab check, of the sign of a guest's effect on adhesion. With the guest in the lowest form that counted on either face, r²SCAN (in some cases r²SCAN+rVV10) had the right sign in 12 of 13 cases where it lowers a measured adhesion, and in 6 of 11 where it raises one (3 of 11 before we found values on oxides' faces unsound, and stopped counting them). With the guest kept on the wire's face those were 9 of 13 and 9 of 11. Most of the measurements are loose, and a bare face can be far more reactive than a real one.", "doubts": ["Some of these results are doubtful; see the notes after them."], "with_the_guest_on_the_face_of_the_wire": {"form": "in place of Sc, in the outermost plane of the face of Al3Sc", "r²SCAN": {"site_without_the_guest": {"neighbours": "9 Al at a mean 2.88 Å"}, "guest_to_neighbours_A": {"Al": [2.86, 2.86, 2.86, 2.86, 2.87, 2.87, 2.95, 2.95, 2.95]}, "largest_move_of_the_host_A": 0.08, "guest_Bader_charge_e": 0.14, "guest_Hirshfeld_moment_muB": 0.0, "change_in_work_function_eV": -0.06, "segregation_energy_eV": -0.88}, "PBEsol": {"guest_Hirshfeld_moment_muB": 0.0}, "RPBE": {"guest_Hirshfeld_moment_muB": 0.0}, "change_in_work_of_separation_eV_per_guest": {"r²SCAN": 0.71, "PBEsol": 0.67, "RPBE": 0.69}, "at_this_coverage": {"r²SCAN": {"J_m2": 0.13, "percent_of_the_clean_work": 3.3}}, "agreement": "The methods agree on the sign. In r²SCAN, PBEsol and RPBE it raises the work of separation of the interface. They span 0.04 eV, or 6% of the largest."}, "with_the_guest_on_the_face_of_the_other_material": {"form": "2.1 Å beyond the outermost plane of the face of TiN, with one Sc site left empty on the other face", "r²SCAN": {"site_without_the_guest": {"neighbours": "9 Al at a mean 2.88 Å"}, "guest_to_neighbours_A": {"Ti": [2.67, 2.67, 2.67], "N": [3.66, 3.66, 3.66]}, "largest_move_of_the_host_A": 0.14, "guest_Bader_charge_e": -0.59, "guest_Hirshfeld_moment_muB": 0.14, "change_in_work_function_eV": -0.16, "segregation_energy_eV": -0.08}, "PBEsol": {"guest_Hirshfeld_moment_muB": 0.04}, "RPBE": {"guest_Hirshfeld_moment_muB": 0.05}, "change_in_work_of_separation_eV_per_guest": {"r²SCAN": 1.51, "PBEsol": 1.49, "RPBE": 1.43}, "at_this_coverage": {"r²SCAN": {"J_m2": 0.28, "percent_of_the_clean_work": 7.0}}, "agreement": "The methods agree on the sign. In r²SCAN, PBEsol and RPBE it raises the work of this parting, which isn't the easiest. They span 0.08 eV, or 5% of the largest."}, "notes_on_the_results": {"doubts": ["In r²SCAN, PBEsol and RPBE, on the faces, the cell without the guest is magnetic, and the guest can change its moments.", "The clean Al3Sc parts more easily within itself, so this isn't where the joint would break, and its own atoms may also gain by staying on the other face."]}}, "structure": {"about": "The lowest form at the interface, relaxed in r²SCAN, in Å, from the guest outwards. The interface is normal to z.", "cell": [[8.669, 5.005, 0.0], [-8.669, 5.005, 0.0], [0.0, 0.0, 23.978]], "atoms": "Al 0.00 0.00 0.00; Ti -1.44 -0.83 2.23; Ti 0.00 1.66 2.23; Ti 1.44 -0.83 2.23; Al 1.45 -2.47 -0.04; Al 2.86 -0.02 -0.05; Al -1.46 -2.47 -0.04; Al 1.41 2.50 -0.04; Al -2.87 -0.02 -0.05; Al -1.41 2.49 -0.05; Al 1.41 -0.82 -2.40; Al -1.42 -0.82 -2.40; Al 0.00 1.64 -2.40; N 0.00 -1.68 3.40; N 1.45 0.84 3.40; N -1.45 0.84 3.40; Ti 0.00 -3.35 2.19; Ti 2.90 1.68 2.19; Ti -2.91 1.68 2.19; Sc 0.00 -3.37 -2.50; Sc 2.92 1.69 -2.50; Sc -2.93 1.69 -2.50; Ti 0.00 0.00 4.64; N 2.88 -1.67 3.41; N -2.89 -1.67 3.41; N 0.00 3.33 3.41; Al 4.27 -2.46 -0.05; Al -4.27 -2.46 -0.05; Al 0.00 4.93 -0.05; Ti 4.32 -0.83 2.24; Ti 2.88 -3.32 2.24; Ti -2.88 -3.32 2.24; Ti -4.32 -0.83 2.24; Ti 1.44 4.16 2.24; Ti -1.44 4.16 2.24; Al 2.87 -3.30 -2.49; Al 4.30 -0.83 -2.49; Al -2.88 -3.30 -2.50; Al 1.42 4.14 -2.49; Al -4.30 -0.83 -2.50; Al -1.43 4.14 -2.50; Al 0.00 -1.67 -4.85; Al 1.44 0.84 -4.85; Al -1.44 0.84 -4.85; Ti 2.89 0.00 4.64; Ti -2.89 0.00 4.64; Ti -1.44 2.50 4.64; Ti 1.44 -2.50 4.64; Ti 1.44 2.50 4.64; Ti -1.45 -2.50 4.64; N 1.44 -4.17 3.41; N -1.44 -4.17 3.41; N 4.33 0.84 3.41; N 2.89 3.33 3.41; N -2.89 3.33 3.41; N -4.33 0.84 3.41; Sc 5.78 0.00 -0.24; Sc -5.78 0.00 -0.24; Sc 2.88 -1.66 -4.85; Sc -2.89 -1.66 -4.85; Sc 0.00 3.33 -4.85; N 1.44 -0.83 5.92; N 0.00 1.67 5.92; N -1.44 -0.83 5.92; Al 1.44 -4.17 -4.88; Al 4.33 0.84 -4.88; Al 2.89 3.33 -4.88; Al -1.44 -4.16 -4.88; Al -2.89 3.33 -4.88; Al -4.33 0.84 -4.88; N 2.89 1.67 5.92; N 0.00 -3.34 5.92; N -2.89 1.67 5.92; Ti 4.33 -2.50 4.64; Ti -4.33 -2.50 4.64; Ti 0.00 5.00 4.64; Sc 0.00 0.00 -7.23; N 4.33 -0.83 5.92; N 2.89 -3.34 5.92; N 1.44 4.17 5.92; N -2.89 -3.34 5.92; N -1.45 4.17 5.92; N -4.33 -0.83 5.92; Ti -1.44 0.83 7.20; Ti 1.44 0.83 7.20; Ti 0.00 -1.67 7.20; Ti 5.78 0.00 4.64; Ti -5.78 0.00 4.64; Al 1.44 -2.50 -7.23; Al 2.89 0.01 -7.23; Al -1.44 -2.50 -7.23; Al 1.45 2.50 -7.23; Al -1.45 2.50 -7.23; Al -2.89 0.00 -7.23; Ti 2.89 -1.67 7.20; Ti 0.00 3.34 7.20; Ti -2.89 -1.67 7.20; N 0.00 0.00 8.42; Ti 4.34 0.83 7.20; Ti -4.34 0.83 7.20; Al 4.33 2.50 -7.24; Al 0.00 -5.00 -7.24; Al -4.33 2.50 -7.24; N 1.45 2.50 8.43; N -1.45 2.50 8.43; N 2.89 0.01 8.43; N -1.44 -2.51 8.43; N 1.44 -2.51 8.43; N -2.89 0.01 8.43; Sc 5.78 0.00 -7.25; Sc -5.78 0.00 -7.25; Ti 5.78 -1.67 7.20; Ti -5.78 -1.67 7.20; Ti 0.00 1.66 9.59; Ti 1.44 -0.83 9.59; Ti -1.44 -0.83 9.59; Al 1.43 -0.82 -9.61; Al -1.43 -0.82 -9.61; Al 0.00 1.65 -9.61; N 4.33 2.50 8.43; N -4.33 2.50 8.43; N 0.00 -5.00 8.43; Sc -2.89 1.67 -9.63; Sc 2.89 1.67 -9.63; Sc 0.00 -3.34 -9.63; N 5.78 0.00 8.42; N -5.78 0.00 8.42; Ti 2.89 1.67 9.66; Ti 0.00 -3.34 9.66; Ti -2.89 1.67 9.66; Ti 7.22 0.83 7.20; Ti -7.22 0.83 7.20; Ti 4.34 -0.83 9.59; Ti -4.34 -0.83 9.59; Al -4.35 -0.82 -9.61; Al 4.35 -0.82 -9.61; Ti 5.78 1.66 9.59; Ti -5.78 1.66 9.59; Al 5.78 1.65 -9.61; Al -5.78 1.65 -9.61; Al 1.40 0.81 11.89; Al -1.40 0.81 11.89; Al 0.00 -1.61 11.89; Ti 7.22 -0.83 9.59; Ti -7.22 -0.83 9.59; Al 7.21 -0.82 -9.61; Al -7.21 -0.82 -9.61; Sc 0.00 3.34 -11.90; Sc 2.89 -1.67 -11.90; Sc -2.89 -1.67 -11.90; Al 4.38 0.81 11.89; Al -4.38 0.81 11.89; Al 5.78 -1.62 11.89; Al -5.78 -1.61 11.89; Al -7.18 0.81 11.89; Al 7.18 0.81 11.89"}, "run_times": ["relaxations with the learned potential PET-MAD, which propose the guest's sites, 3 runs (108 to 156 atoms): 78 to 134 s each on 16 vCPUs (AMD EPYC).", "r²SCAN relaxation, 6 runs (108 to 156 atoms): 79 to 338 s each on 8 vCPUs (AMD EPYC).", "r²SCAN single point, with a search for lower electronic states, in the DFT code, 2 runs (108 atoms): 291 to 355 s each on 8 vCPUs (AMD EPYC).", "PBEsol stresses of the perfect crystal, for its lattice, in the DFT code (4 atoms): 5 s on 16 vCPUs (AMD EPYC).", "PBEsol single point, with a search for lower electronic states, in the DFT code, 2 runs (108 atoms): 137 s each on 8 vCPUs (AMD EPYC).", "RPBE stresses of the perfect crystal, for its lattice, in the DFT code (4 atoms): 5 s on 16 vCPUs (AMD EPYC).", "RPBE single point, with a search for lower electronic states, in the DFT code, 2 runs (108 atoms): 143 to 166 s each on 8 vCPUs (AMD EPYC).", "r²SCAN single point, with a search for lower electronic states, in the DFT code, 4 runs (156 atoms): 36 to 145 s each on one H200.", "r²SCAN single point, with a search for lower electronic states, in the DFT code, 2 runs (156 atoms): 410 to 672 s each on 16 vCPUs (AMD EPYC, Intel Xeon).", "PBEsol single point, with a search for lower electronic states, in the DFT code, 5 runs (156 atoms): 19 to 65 s each on one H200.", "RPBE single point, with a search for lower electronic states, in the DFT code, 5 runs (156 atoms): 22 to 85 s each on one H200.", "r²SCAN relaxation (156 atoms): 30 s on one H200.", "r²SCAN relaxation, 4 runs (156 atoms): 413 to 683 s each on 16 vCPUs (AMD EPYC)."]}